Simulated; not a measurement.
{"formula": "CaNi4Sb12", "space_group": "Im-3", "property": "electric field gradients and quadrupole couplings", "method": {"name": "r²SCAN", "program": "our DFT code", "known_error": "In our tests on 74 crystals, 83 quadrupole couplings of various elements lay typically 10% from the measured ones, and within 25% four times in five, though small ones can be far off."}, "notes": ["The gradients are for atoms at rest. Vzz is the tensor's principal value of largest size. A coupling is the size of eQVzz/h, for the isotope's tabulated quadrupole moment Q (Stone, IAEA, INDC(NDS)-0833, 2021).", "Spin–orbit coupling is left out, which can move the gradients at and beside Sb. In our tests it moved some heavy elements' by next to nothing, and Bi's in Bi₂Se₃ by over half.", "The gradient at Ni is less sure than the known error says. In our repeats of gradients over 0.3 × 10²¹ V/m² that passed our other checks, our DFT code's and VASP's sizes differed by over a quarter at 17 of 48 sites of Ni and 12 of 44 of Ir, against 4% of all others."], "caution": "Some of these results are doubtful; see the notes after them.", "structure": {"cell": {"a": 9.266}, "sites": [["Ca", "2a", 0, 0, 0], ["Ni", "8c", 0.25, 0.25, 0.25], ["Sb", "24g", 0, 0.16, 0.3367]], "relaxed_in": "r²SCAN", "starting_structure": "a calculated one from the Alexandria database"}, "values": {"sites": {"Ca": {"Vzz_1e21_V_per_m2": 0.0}, "Ni": {"Vzz_1e21_V_per_m2": -0.81, "asymmetry": 0.0, "isotope": "61Ni", "quadrupole_coupling_size_MHz": 3.17, "highest_NQR_line_MHz": 1.59}, "Sb": {"Vzz_1e21_V_per_m2": -8.77, "asymmetry": 0.58, "Vzz_axis": "along ⟨100⟩", "isotope": "121Sb", "quadrupole_coupling_size_MHz": 115, "highest_NQR_line_MHz": 32.6}}}, "ground_state": {"method": "r²SCAN", "program": "our DFT code", "energy_above_hull_meV_per_atom": 59, "magnetic_order": "none"}, "notes_on_the_results": {"notes": ["By Löwdin's projections, Sb's p orbital along the axis of Vzz holds 1.18 electrons, and the two across it 1.07 each on average. These counts move charge from anions to cations, so they compare only between sites with like neighbours, and to about 0.03 electron. In our tests an imbalance of under 0.2 electron followed the gradient poorly.", "At Ni, a coarser mesh of k-points may change the gradient by up to a quarter, or by 0.04 × 10²¹ V/m² where it is small."]}, "run_times": {"this_property": ["Our DFT code, r²SCAN single point with electric field gradients (17 atoms, 8×8×8 k-mesh): 11 s on 16 vCPUs (AMD EPYC).", "Our DFT code, r²SCAN single point with electric field gradients (17 atoms, 6×6×6 k-mesh): 37 s on 4 vCPUs (Intel Xeon).", "Our DFT code, r²SCAN single point (17 atoms, 6×6×6 k-mesh): 30 s on 4 vCPUs (AMD EPYC).", "Together these used 7.4 vCPU-minutes."]}}